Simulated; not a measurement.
{"formula": "Li2AgMnBr6", "space_group": "P1", "property": "orbital make-up of the electronic states", "method": {"name": "r²SCAN+U+rVV10 (U = 1.7 eV on Mn), with Löwdin's projections of the states", "program": "our DFT code", "known_error": "In our tests on eleven compounds of Cr to Ni, VASP's U, which acts on other orbitals than our DFT code's, gave the d states 1 to 9 points more of the valence edge, in one made the lowest empty state another band's, and moved the d states' centre up by up to 0.4 eV and the anion's p down by up to 0.6 in the five where those were compared, while another choice of orbitals often changes a share by 10 to 60% of itself."}, "notes": ["Our DFT code projects the states on free atoms' orbitals, made orthogonal by Löwdin's method, and our own script averages over energy, so counts and shares are approximate.", "A shell's centre is the mean energy of the middle 80% of its filled states, over all its element's atoms, and its marks are the means around their 10% and 90% points. Its count includes its share of the bonds, so a formally empty shell has one too.", "Energies are from the Fermi level, and states are counted down to −12 eV, or −17 for Br 4p. A shell may have gaps between its marks, so its centre is a mean and needn't be a level. Weight in a distant band can pull a mark far out, and the centre too.", "The U lowers the filled states of the shell that it acts on and raises the empty ones, so these figures depend on its size.", "Densities of states are of both spins, and are converged to about 5%, except beside narrow peaks and in dips. Those at the Fermi level are averaged over about 0.1 eV, so beside a steep edge they take in its tail.", "The rest of the states lies in shells that aren't named, such as most elements' outer s, or in no orbital, as between the atoms. Most metals' empty p shells aren't projected on, so their neighbours' counts and shares take in part of that weight.", "These states are calculated without spin–orbit coupling, which would split Br 4p.", "The remaining notes are on the crystal's structure and ground state.", "r²SCAN+U+rVV10 can choose the wrong magnetic order, or give one to a crystal that really has none."], "caution": "The crystal's structure or ground state is in some doubt; see the notes after the results.", "structure": {"cell": {"a": 6.675, "b": 6.822, "c": 7.226, "alpha": 63.83, "beta": 62.84, "gamma": 59.2}, "sites": [["Li", "1a", 0, 0, 0], ["Li", "1a", 0.4867, 0.4901, 0.5165], ["Ag", "1a", 0.1854, 0.1884, 0.4459], ["Mn", "1a", 0.683, 0.6822, 0.9552], ["Br", "1a", 0.0745, 0.7655, 0.7336], ["Br", "1a", 0.2865, 0.6074, 0.2086], ["Br", "1a", 0.4203, 0.0804, 0.7204], ["Br", "1a", 0.596, 0.9103, 0.2184], ["Br", "1a", 0.7726, 0.4174, 0.7245], ["Br", "1a", 0.9071, 0.2823, 0.2203]], "relaxed_in": "r²SCAN+U+rVV10 (U = 1.7 eV on Mn)", "starting_structure": "a calculated one from the Alexandria database"}, "values": {"filled_shells": {"Ag 4d": {"electrons_per_atom": 9.7, "centre_eV": -3.18, "lower_mark_eV": -4.4, "upper_mark_eV": -1.3}, "Mn 3d": {"electrons_per_atom": 5.2, "centre_eV": -3.76, "lower_mark_eV": -4.6, "upper_mark_eV": -1.6}, "Br 4p": {"electrons_per_atom": 5.6, "centre_eV": -2.25, "lower_mark_eV": -4.2, "upper_mark_eV": -0.8}}, "states_at_the_fermi_level_per_eV_per_atom": 0.19, "mean_states_per_eV_per_atom_in_ranges_from_the_fermi_level": {"−1.5 to 0 eV": 0.82, "−0.3 to 0 eV": 0.23, "0 to 0.3 eV": 0.28, "0 to 1.5 eV": 0.066}, "shares_at_the_fermi_level_percent": {"Br 4p": 70, "Ag 4d": 20, "Mn 3d": 8, "the rest": 2}, "states_at_the_fermi_level_per_eV_per_atom_of_its_element": {"Ag 4d": 0.39, "Mn 3d": 0.16, "Br 4p": 0.22}}, "ground_state": {"method": "r²SCAN+U+rVV10", "program": "our DFT code", "energy_above_hull_meV_per_atom": 34, "magnetic_order": "ferromagnetic"}, "notes_on_the_results": {"notes": ["Within 1.5 eV of the Fermi level the density of states, per eV and atom and averaged over about 0.1 eV, is highest (1.29) at −1.10 eV. Within 1.5 eV of the Fermi level it is lowest (0.000) at the upper end of that range.", "The remaining notes are on the crystal's structure and ground state.", "The electrons with a U may settle in several states, and this is the lowest that a search found in this cell.", "The crystal comes out as a metal with its U, which suits insulators: a U favours moments, and an order of charges or orbitals that would open a gap can be missed."]}, "run_times": {"this_property": ["Our DFT code, r²SCAN+U+rVV10 single point with density of states (10 atoms, 294 k-points, 1,716-point k-mesh for the density of states, spin-polarised): 8.6 min on 16 vCPUs (Intel Xeon)."]}}